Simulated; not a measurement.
{"formula": "Sr2CuZn2", "space_group": "C2/m", "property": "electric field gradients and quadrupole couplings", "method": {"name": "r²SCAN", "program": "dft", "known_error": "In our tests on 74 crystals, 83 quadrupole couplings of various elements lay typically 10% from the measured ones, and within 25% four times in five, though small ones can be far off."}, "notes": ["The gradients are for atoms at rest. Vzz is the tensor's principal value of largest size. A coupling is the size of eQVzz/h, for the isotope's tabulated quadrupole moment Q (Stone, IAEA, INDC(NDS)-0833, 2021). A site's number counts its element's sites in the structure's order."], "caution": "Some of these results are doubtful; see the notes after them.", "structure": {"cell": {"a": 11.637, "b": 4.374, "c": 11.572, "beta": 115.38}, "sites": [["Sr", "4i", 0.0966, 0, 0.3913], ["Sr", "4i", 0.297, 0, 0.8578], ["Cu", "4i", 0.4288, 0, 0.1796], ["Zn", "4i", 0.0396, 0, 0.9114], ["Zn", "4i", 0.3887, 0, 0.3784]], "relaxed_in": "r²SCAN", "starting_structure": "a calculated one from the Alexandria database"}, "values": {"sites": {"Sr1": {"Vzz_1e21_V_per_m2": 2.13, "asymmetry": 0.9, "isotope": "87Sr", "quadrupole_coupling_size_MHz": 15.7, "highest_NQR_line_MHz": 2.44}, "Sr2": {"Vzz_1e21_V_per_m2": -3.13, "asymmetry": 0.48, "isotope": "87Sr", "quadrupole_coupling_size_MHz": 23.1, "highest_NQR_line_MHz": 3.77}, "Cu": {"Vzz_1e21_V_per_m2": 3.69, "asymmetry": 0.03, "Vzz_axis": "at 90° to its shortest bond (to Zn)", "isotope": "63Cu", "quadrupole_coupling_size_MHz": 19.6, "highest_NQR_line_MHz": 9.82}, "Zn1": {"Vzz_1e21_V_per_m2": 5.52, "asymmetry": 0.09, "isotope": "67Zn", "quadrupole_coupling_size_MHz": 16.3, "highest_NQR_line_MHz": 4.88}, "Zn2": {"Vzz_1e21_V_per_m2": -4.31, "asymmetry": 0.73, "isotope": "67Zn", "quadrupole_coupling_size_MHz": 12.7, "highest_NQR_line_MHz": 3.52}}}, "ground_state": {"method": "r²SCAN", "program": "dft", "energy_above_hull_meV_per_atom": 27, "magnetic_order": "none"}, "notes_on_the_results": {"notes": ["By Löwdin's projections, Cu's d orbitals hold 9.80 electrons, and dxy + dx²−y² − (dxz + dyz)/2 − dz² is −0.01, with z along the axis of Vzz. These counts move charge from anions to cations, so they compare only between sites with like neighbours, and to about 0.03 electron. A positive imbalance makes Vzz more positive, but uneven p orbitals, which aren't counted, often outweigh it.", "At Sr1, Sr2, Zn1 and Zn2, a coarser mesh of k-points may change the gradient by up to a quarter, or by 0.04 × 10²¹ V/m² where it is small.", "Where the asymmetry is near 1, Vzz's sign and axis say little."]}, "run_times": {"this_property": ["r²SCAN single point with electric field gradients, 2 runs (10 atoms): 24 s (800 k-points) and 51 s (1,680 k-points) on 16 vCPUs (AMD EPYC).", "r²SCAN single point (10 atoms, 400 k-points): 23 s on 16 vCPUs (AMD EPYC).", "Together these used 26 vCPU-minutes."]}}